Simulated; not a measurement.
{"material": "amorphous ScTaO₄ on GaN", "family": "amorphous insulators on GaN and silicon carbide", "design": {"channel": "GaN", "host": "Sc", "guest": "Ta", "share": 0.5, "nitrogen": 0}, "what": "one periodic stack of amorphous ScTaO₄ and GaN(0001), with two interfaces", "formula": "Ga120Sc18Ta18H18N120O81", "method": "Quenched from the melt with the learned potential PET-MAD, and partly relaxed in r²SCAN with the channel's inner planes held. The barriers use this stack's line-up, HSE06 edges for the channel, and dielectric-dependent PBE0 edges for the vibrating glass. The channel is two mirrored halves, whose backs are capped with hydrogen and face each other across a gap.", "check_against_measurements": {"summary": "Barriers for holes were compared with 18 photoemission values from three groups, mostly of simple oxides on GaN. A change of insulator within one group's values was 0.63 eV off, against 1.03 eV for predicting no change, but among the metal oxides alone it was hardly better than predicting no change. Barriers for electrons failed the same check (1.6 eV off, no better than no change), and oxynitrides, the interface's own dipole and the other properties are unchecked.", "properties": {"barrier for holes": {"bar": "missed, with an error in a change of 0.63 eV, where 0.5 was allowed and predicting no change gives 1.03", "least_change_taken_as_resolved": "0.65 eV"}}, "failed": {"barrier for electrons": "an error in a change of 1.63 eV, against a bar of 0.50 and 1.60 for predicting no change"}}, "known_limit": "Against 12 measured cases on GaN and SiC, ten of this method's conduction edges were within about 0.8 eV, as often high as low. MgO's was about 3 eV too low, and that of an oxide of Al and Ti 1.5 eV too high. So a change in the barrier for electrons between insulators was no better than predicting none.", "caveats": ["By our own rule, a cell is partly crystallised if its cations' strongest Bragg peak is over half a perfect crystal's. Glassy ones have 0.15 to 0.4 of it, and some lie between.", "The hybrid's gaps of these glasses can miss those of real films by about 2 eV either way. Silica's is 9.9 eV against a measured 8.9 (Afanas'ev and Stesmans, 2000), and MgO's barriers on GaN are 2.3 eV for holes and 0.1 for electrons, against a measured 1.2 and 2.8 (Supardan and colleagues, 2019)."], "against_photoemission": "This very pair wasn't compared. In the check's Ta₂O₅ on GaN, the insulator's conduction edge over the channel's valence edge is 0.78 eV above one group's measured value, and the barrier for holes is 0.44 eV above one group's measured value. This design may miss by another amount.", "quench_ps": 13.8, "partly_crystallised": false, "strongest_bragg_peak_of_the_cations": 0.348, "barriers_ev": {"electrons": 1.559, "holes": 1.03}, "r2scan_gap_at_one_k_point_ev": 2.007, "largest_force_left_ev_angstrom": 0.078, "structure_from_learned_potential": {"lattice_angstrom": [[9.567, 5.524, 0.0], [-9.567, 5.524, 0.0], [0.0, 0.0, 47.457]], "sites_fractional": [["Ga", 0.0022, 0.5024, 0.5917], ["Ga", 0.166, 0.8367, 0.5922], ["Ga", 0.9987, 0.0003, 0.5915], ["Ga", 0.1722, 0.3375, 0.5904], ["Ga", 0.3353, 0.6722, 0.5912], ["Ga", 0.3337, 0.1678, 0.593], ["Ga", 0.5039, 0.5024, 0.5909], ["Ga", 0.6661, 0.8394, 0.5915], ["Ga", 0.5005, 0.0071, 0.5937], ["Ga", 0.6687, 0.3344, 0.5895], ["Ga", 0.8349, 0.6701, 0.5902], ["Ga", 0.8358, 0.1712, 0.5907], ["N", 0.1677, 0.6712, 0.5782], ["N", 0.3334, 0.0015, 0.5787], ["N", 0.1675, 0.1671, 0.5785], ["N", 0.3385, 0.5062, 0.5776], ["N", 0.4992, 0.8402, 0.5781], ["N", 0.4991, 0.333, 0.5778], ["N", 0.6679, 0.6722, 0.5779], ["N", 0.8348, 0.0042, 0.5774], ["N", 0.667, 0.1664, 0.5777], ["N", 0.8362, 0.5029, 0.5773], ["N", 0.0018, 0.8358, 0.5774], ["N", 0.0034, 0.3364, 0.5775], ["Ga", 0.1668, 0.6675, 0.5369], ["Ga", 0.3337, 0.0001, 0.5373], ["Ga", 0.1669, 0.1663, 0.537], ["Ga", 0.3342, 0.5012, 0.5365], ["Ga", 0.4999, 0.8347, 0.537], ["Ga", 0.4992, 0.3327, 0.5366], ["Ga", 0.6667, 0.6676, 0.5366], ["Ga", 0.8336, 0.0004, 0.5366], ["Ga", 0.6662, 0.1656, 0.5366], ["Ga", 0.8343, 0.5005, 0.5364], ["Ga", 0.0007, 0.8338, 0.5365], ["Ga", 0.0004, 0.3338, 0.5365], ["N", 0.0, 0.5, 0.523], ["N", 0.1667, 0.8333, 0.523], ["N", 0.0, 0.0, 0.523], ["N", 0.1667, 0.3333, 0.523], ["N", 0.3333, 0.6667, 0.523], ["N", 0.3333, 0.1667, 0.523], ["N", 0.5, 0.5, 0.523], ["N", 0.6667, 0.8333, 0.523], ["N", 0.5, 0.0, 0.523], ["N", 0.6667, 0.3333, 0.523], ["N", 0.8333, 0.6667, 0.523], ["N", 0.8333, 0.1667, 0.523], ["Ga", 0.0, 0.5, 0.4818], ["Ga", 0.1667, 0.8333, 0.4818], ["Ga", 0.0, 0.0, 0.4818], ["Ga", 0.1667, 0.3333, 0.4818], ["Ga", 0.3333, 0.6667, 0.4818], ["Ga", 0.3333, 0.1667, 0.4818], ["Ga", 0.5, 0.5, 0.4818], ["Ga", 0.6667, 0.8333, 0.4818], ["Ga", 0.5, 0.0, 0.4818], ["Ga", 0.6667, 0.3333, 0.4818], ["Ga", 0.8333, 0.6667, 0.4818], ["Ga", 0.8333, 0.1667, 0.4818], ["N", 0.1667, 0.6667, 0.4683], ["N", 0.3333, 1.0, 0.4683], ["N", 0.1667, 0.1667, 0.4683], ["N", 0.3333, 0.5, 0.4683], ["N", 0.5, 0.8333, 0.4683], ["N", 0.5, 0.3333, 0.4683], ["N", 0.6667, 0.6667, 0.4683], ["N", 0.8333, 1.0, 0.4683], ["N", 0.6667, 0.1667, 0.4683], ["N", 0.8333, 0.5, 0.4683], ["N", 0.0, 0.8333, 0.4683], ["N", 1.0, 0.3333, 0.4683], ["Ga", 0.1667, 0.6667, 0.427], ["Ga", 0.3333, 1.0, 0.427], ["Ga", 0.1667, 0.1667, 0.427], ["Ga", 0.3333, 0.5, 0.427], ["Ga", 0.5, 0.8333, 0.427], ["Ga", 0.5, 0.3333, 0.427], ["Ga", 0.6667, 0.6667, 0.427], ["Ga", 0.8333, 1.0, 0.427], ["Ga", 0.6667, 0.1667, 0.427], ["Ga", 0.8333, 0.5, 0.427], ["Ga", 0.0, 0.8333, 0.427], ["Ga", 1.0, 0.3333, 0.427], ["N", 0.0, 0.5, 0.4135], ["N", 0.1667, 0.8333, 0.4135], ["N", 0.0, 0.0, 0.4135], ["N", 0.1667, 0.3333, 0.4135], ["N", 0.3333, 0.6667, 0.4135], ["N", 0.3333, 0.1667, 0.4135], ["N", 0.5, 0.5, 0.4135], ["N", 0.6667, 0.8333, 0.4135], ["N", 0.5, 0.0, 0.4135], ["N", 0.6667, 0.3333, 0.4135], ["N", 0.8333, 0.6667, 0.4135], ["N", 0.8333, 0.1667, 0.4135], ["Ga", 0.0, 0.5, 0.3723], ["Ga", 0.1667, 0.8333, 0.3723], ["Ga", 0.0, 0.0, 0.3723], ["Ga", 0.1667, 0.3333, 0.3723], ["Ga", 0.3333, 0.6667, 0.3723], ["Ga", 0.3333, 0.1667, 0.3723], ["Ga", 0.5, 0.5, 0.3723], ["Ga", 0.6667, 0.8333, 0.3723], ["Ga", 0.5, 0.0, 0.3723], ["Ga", 0.6667, 0.3333, 0.3723], ["Ga", 0.8333, 0.6667, 0.3723], ["Ga", 0.8333, 0.1667, 0.3723], ["N", 0.1667, 0.6667, 0.3588], ["N", 0.3333, 1.0, 0.3588], ["N", 0.1667, 0.1667, 0.3588], ["N", 0.3333, 0.5, 0.3588], ["N", 0.5, 0.8333, 0.3588], ["N", 0.5, 0.3333, 0.3588], ["N", 0.6667, 0.6667, 0.3588], ["N", 0.8333, 1.0, 0.3588], ["N", 0.6667, 0.1667, 0.3588], ["N", 0.8333, 0.5, 0.3588], ["N", 0.0, 0.8333, 0.3588], ["N", 1.0, 0.3333, 0.3588], ["H", 0.3333, 1.0, 0.3373], ["H", 0.1667, 0.1667, 0.3373], ["H", 0.3333, 0.5, 0.3373], ["H", 0.5, 0.8333, 0.3373], ["H", 0.6667, 0.6667, 0.3373], ["H", 0.6667, 0.1667, 0.3373], ["H", 0.8333, 0.5, 0.3373], ["H", 0.0, 0.8333, 0.3373], ["H", 1.0, 0.3333, 0.3373], ["Ga", 0.9938, 0.5009, 0.9992], ["Ga", 0.1623, 0.8298, 0.0066], ["Ga", 0.9952, 0.0028, 0.0001], ["Ga", 0.1633, 0.3321, 0.0006], ["Ga", 0.3298, 0.6601, 0.9985], ["Ga", 0.3287, 0.1644, 0.0006], ["Ga", 0.4951, 0.4988, 0.999], ["Ga", 0.664, 0.8279, 0.0004], ["Ga", 0.4963, 0.9951, 1.0], ["Ga", 0.6632, 0.3293, 0.001], ["Ga", 0.8248, 0.6605, 0.0014], ["Ga", 0.8239, 0.1594, 0.9976], ["N", 0.1649, 0.664, 0.0134], ["N", 0.3303, 0.9976, 0.0135], ["N", 0.1637, 0.1654, 0.0145], ["N", 0.3296, 0.4968, 0.0141], ["N", 0.4948, 0.8277, 0.0127], ["N", 0.4958, 0.3311, 0.0126], ["N", 0.6603, 0.6611, 0.0149], ["N", 0.8282, 0.9979, 0.0136], ["N", 0.661, 0.1617, 0.0136], ["N", 0.8283, 0.4967, 0.0149], ["N", 0.995, 0.8324, 0.0125], ["N", 0.9925, 0.3304, 0.0113], ["Ga", 0.1669, 0.6643, 0.0551], ["Ga", 0.335, 0.0014, 0.0554], ["Ga", 0.1666, 0.167, 0.055], ["Ga", 0.3336, 0.4997, 0.0546], ["Ga", 0.4993, 0.832, 0.0541], ["Ga", 0.5001, 0.3342, 0.0543], ["Ga", 0.6652, 0.6657, 0.0551], ["Ga", 0.8323, 0.0001, 0.0545], ["Ga", 0.6668, 0.1662, 0.0545], ["Ga", 0.8328, 0.4994, 0.0551], ["Ga", 0.9976, 0.8335, 0.0552], ["Ga", 0.9984, 0.3323, 0.0536], ["N", 0.0, 0.5, 0.0682], ["N", 0.1667, 0.8333, 0.0682], ["N", 0.0, 0.0, 0.0682], ["N", 0.1667, 0.3333, 0.0682], ["N", 0.3333, 0.6667, 0.0682], ["N", 0.3333, 0.1667, 0.0682], ["N", 0.5, 0.5, 0.0682], ["N", 0.6667, 0.8333, 0.0682], ["N", 0.5, 0.0, 0.0682], ["N", 0.6667, 0.3333, 0.0682], ["N", 0.8333, 0.6667, 0.0682], ["N", 0.8333, 0.1667, 0.0682], ["Ga", 0.0, 0.5, 0.1095], ["Ga", 0.1667, 0.8333, 0.1095], ["Ga", 0.0, 0.0, 0.1095], ["Ga", 0.1667, 0.3333, 0.1095], ["Ga", 0.3333, 0.6667, 0.1095], ["Ga", 0.3333, 0.1667, 0.1095], ["Ga", 0.5, 0.5, 0.1095], ["Ga", 0.6667, 0.8333, 0.1095], ["Ga", 0.5, 0.0, 0.1095], ["Ga", 0.6667, 0.3333, 0.1095], ["Ga", 0.8333, 0.6667, 0.1095], ["Ga", 0.8333, 0.1667, 0.1095], ["N", 0.1667, 0.6667, 0.1229], ["N", 0.3333, 1.0, 0.1229], ["N", 0.1667, 0.1667, 0.1229], ["N", 0.3333, 0.5, 0.1229], ["N", 0.5, 0.8333, 0.1229], ["N", 0.5, 0.3333, 0.1229], ["N", 0.6667, 0.6667, 0.1229], ["N", 0.8333, 1.0, 0.1229], ["N", 0.6667, 0.1667, 0.1229], ["N", 0.8333, 0.5, 0.1229], ["N", 0.0, 0.8333, 0.1229], ["N", 1.0, 0.3333, 0.1229], ["Ga", 0.1667, 0.6667, 0.1642], ["Ga", 0.3333, 1.0, 0.1642], ["Ga", 0.1667, 0.1667, 0.1642], ["Ga", 0.3333, 0.5, 0.1642], ["Ga", 0.5, 0.8333, 0.1642], ["Ga", 0.5, 0.3333, 0.1642], ["Ga", 0.6667, 0.6667, 0.1642], ["Ga", 0.8333, 1.0, 0.1642], ["Ga", 0.6667, 0.1667, 0.1642], ["Ga", 0.8333, 0.5, 0.1642], ["Ga", 0.0, 0.8333, 0.1642], ["Ga", 1.0, 0.3333, 0.1642], ["N", 0.0, 0.5, 0.1777], ["N", 0.1667, 0.8333, 0.1777], ["N", 0.0, 0.0, 0.1777], ["N", 0.1667, 0.3333, 0.1777], ["N", 0.3333, 0.6667, 0.1777], ["N", 0.3333, 0.1667, 0.1777], ["N", 0.5, 0.5, 0.1777], ["N", 0.6667, 0.8333, 0.1777], ["N", 0.5, 0.0, 0.1777], ["N", 0.6667, 0.3333, 0.1777], ["N", 0.8333, 0.6667, 0.1777], ["N", 0.8333, 0.1667, 0.1777], ["Ga", 0.0, 0.5, 0.2189], ["Ga", 0.1667, 0.8333, 0.2189], ["Ga", 0.0, 0.0, 0.2189], ["Ga", 0.1667, 0.3333, 0.2189], ["Ga", 0.3333, 0.6667, 0.2189], ["Ga", 0.3333, 0.1667, 0.2189], ["Ga", 0.5, 0.5, 0.2189], ["Ga", 0.6667, 0.8333, 0.2189], ["Ga", 0.5, 0.0, 0.2189], ["Ga", 0.6667, 0.3333, 0.2189], ["Ga", 0.8333, 0.6667, 0.2189], ["Ga", 0.8333, 0.1667, 0.2189], ["N", 0.1667, 0.6667, 0.2324], ["N", 0.3333, 1.0, 0.2324], ["N", 0.1667, 0.1667, 0.2324], ["N", 0.3333, 0.5, 0.2324], ["N", 0.5, 0.8333, 0.2324], ["N", 0.5, 0.3333, 0.2324], ["N", 0.6667, 0.6667, 0.2324], ["N", 0.8333, 1.0, 0.2324], ["N", 0.6667, 0.1667, 0.2324], ["N", 0.8333, 0.5, 0.2324], ["N", 0.0, 0.8333, 0.2324], ["N", 1.0, 0.3333, 0.2324], ["H", 0.3333, 1.0, 0.2539], ["H", 0.1667, 0.1667, 0.2539], ["H", 0.3333, 0.5, 0.2539], ["H", 0.5, 0.8333, 0.2539], ["H", 0.6667, 0.6667, 0.2539], ["H", 0.6667, 0.1667, 0.2539], ["H", 0.8333, 0.5, 0.2539], ["H", 0.0, 0.8333, 0.2539], ["H", 1.0, 0.3333, 0.2539], ["Sc", 0.4347, 0.7235, 0.8848], ["Ta", 0.1711, 0.7034, 0.749], ["O", 0.0142, 0.0459, 0.9627], ["Ta", 0.3075, 0.0147, 0.6602], ["O", 0.9615, 0.6336, 0.6772], ["O", 0.3044, 0.6155, 0.961], ["O", 0.3232, 0.8523, 0.6731], ["O", 0.0134, 0.7326, 0.75], ["O", 0.1953, 0.3551, 0.6289], ["O", 0.1105, 0.0426, 0.9084], ["O", 0.8604, 0.3522, 0.7882], ["O", 0.8925, 0.3316, 0.6813], ["O", 0.5867, 0.1596, 0.7777], ["O", 0.9023, 0.8455, 0.7817], ["O", 0.3204, 0.3505, 0.6885], ["O", 0.4994, 0.6903, 0.6739], ["Sc", 0.165, 0.4305, 0.8628], ["O", 0.8477, 0.1883, 0.6304], ["O", 0.4464, 0.0456, 0.8352], ["O", 0.5785, 0.8777, 0.9143], ["Sc", 0.8043, 0.2759, 0.8806], ["O", 0.9563, 0.3282, 0.8535], ["O", 0.3016, 0.8935, 0.7466], ["Ta", 0.1325, 0.0735, 0.8693], ["Ta", 0.8121, 0.4747, 0.9407], ["O", 0.5828, 0.8345, 0.7201], ["O", 0.8312, 0.6623, 0.6292], ["O", 0.3692, 0.8862, 0.8786], ["O", 0.1984, 0.1019, 0.7396], ["O", 0.7813, 0.123, 0.9597], ["Ta", 0.9269, 0.2658, 0.812], ["O", 0.6815, 0.0348, 0.6751], ["Ta", 0.8302, 0.6789, 0.762], ["O", 0.1534, 0.835, 0.6327], ["O", 0.0596, 0.5501, 0.7222], ["Sc", 0.9707, 0.8211, 0.6541], ["O", 0.6738, 0.7993, 0.9631], ["O", 0.4651, 0.5437, 0.726], ["O", 0.784, 0.5159, 0.7313], ["O", 0.642, 0.5631, 0.6859], ["O", 0.5283, 0.2923, 0.7415], ["Sc", 0.1437, 0.1588, 0.7009], ["O", 0.7001, 0.7129, 0.7417], ["O", 0.1394, 0.4233, 0.8171], ["O", 0.7827, 0.8109, 0.9109], ["O", 0.4045, 0.1329, 0.692], ["Ta", 0.2906, 0.6072, 0.8117], ["O", 0.9776, 0.5439, 0.9628], ["Sc", 0.2564, 0.4811, 0.713], ["O", 0.5786, 0.8701, 0.7768], ["Ta", 0.6487, 0.73, 0.6984], ["O", 0.4962, 0.6156, 0.9132], ["O", 0.1618, 0.2458, 0.8598], ["O", 0.6155, 0.8316, 0.8621], ["O", 0.411, 0.5938, 0.7866], ["Ta", 0.7679, 0.9288, 0.8847], ["O", 0.1373, 0.9812, 0.6775], ["O", 0.6809, 0.3281, 0.9623], ["Ta", 0.2667, 0.8456, 0.8448], ["Ta", 0.5122, 0.7189, 0.7528], ["Ta", 0.8795, 0.4787, 0.7016], ["O", 0.7942, 0.636, 0.9634], ["O", 0.4969, 0.0296, 0.6341], ["Ta", 0.4856, 0.1267, 0.8717], ["O", 0.3422, 0.1601, 0.8772], ["O", 0.9315, 0.9789, 0.8636], ["O", 0.3411, 0.6809, 0.6307], ["O", 0.7988, 0.2923, 0.7327], ["O", 0.029, 0.5037, 0.63], ["O", 0.2449, 0.5432, 0.9017], ["O", 0.9143, 0.0342, 0.7295], ["O", 0.7081, 0.5346, 0.9179], ["O", 0.3222, 0.6602, 0.7392], ["Sc", 0.3588, 0.5069, 0.6508], ["O", 0.6848, 0.3661, 0.6825], ["Sc", 0.8975, 0.1888, 0.7132], ["O", 0.3073, 0.1443, 0.9618], ["O", 0.6459, 0.2831, 0.8615], ["Sc", 0.6811, 0.4946, 0.6482], ["Sc", 0.1689, 0.6662, 0.6539], ["O", 0.7413, 0.5115, 0.7829], ["Ta", 0.7075, 0.3353, 0.7617], ["O", 0.6576, 0.8745, 0.629], ["Sc", 0.5687, 0.009, 0.8037], ["Sc", 0.6947, 0.2095, 0.6571], ["Ta", 0.6292, 0.0399, 0.9345], ["Sc", 0.5076, 0.3897, 0.707], ["O", 0.2748, 0.3208, 0.9167], ["O", 0.7513, 0.1177, 0.8237], ["O", 0.1617, 0.6558, 0.8473], ["Ta", 0.3213, 0.4977, 0.934], ["O", 0.9929, 0.1619, 0.6762], ["O", 0.1019, 0.3007, 0.7241], ["O", 0.8711, 0.4035, 0.9118], ["O", 0.3766, 0.8166, 0.8159], ["O", 0.6776, 0.3349, 0.628], ["O", 0.4901, 0.5127, 0.9597], ["Sc", 0.83, 0.0093, 0.652], ["Ta", 0.6641, 0.664, 0.937], ["O", 0.9649, 0.967, 0.6295], ["O", 0.1564, 0.9358, 0.8471], ["Sc", 0.0332, 0.3399, 0.651], ["O", 0.3243, 0.1397, 0.6316], ["O", 0.1958, 0.5122, 0.6743], ["Ta", 0.1752, 0.1616, 0.9415], ["O", 0.5798, 0.1376, 0.9079], ["O", 0.4896, 0.9837, 0.9613], ["O", 0.8151, 0.8437, 0.6786], ["O", 0.5134, 0.4949, 0.6301], ["O", 0.1861, 0.3308, 0.9619], ["Sc", 0.0095, 0.0401, 0.7631], ["O", 0.1663, 0.641, 0.7852], ["Sc", 0.3678, 0.0887, 0.7348], ["O", 0.7989, 0.1036, 0.8985], ["O", 0.3572, 0.592, 0.8486], ["O", 0.9858, 0.1643, 0.7909], ["Sc", 0.5072, 0.8681, 0.6554]]}, "structure_after_r2scan": {"lattice_angstrom": [[9.567, 5.524, 0.0], [-9.567, 5.524, 0.0], [0.0, 0.0, 47.457]], "sites_fractional": [["Ga", 0.0032, 0.5017, 0.5916], ["Ga", 0.1668, 0.8358, 0.5922], ["Ga", 0.9992, 0.999, 0.5913], ["Ga", 0.1735, 0.337, 0.5903], ["Ga", 0.3364, 0.6714, 0.5913], ["Ga", 0.3345, 0.1663, 0.5931], ["Ga", 0.5048, 0.5015, 0.5909], ["Ga", 0.6669, 0.8387, 0.5914], ["Ga", 0.5016, 0.0062, 0.5936], ["Ga", 0.6695, 0.3337, 0.5896], ["Ga", 0.8356, 0.6693, 0.5902], ["Ga", 0.8369, 0.1706, 0.5907], ["N", 0.1688, 0.6706, 0.5782], ["N", 0.3343, 0.0007, 0.5787], ["N", 0.1687, 0.1663, 0.5786], ["N", 0.3397, 0.5058, 0.5776], ["N", 0.5002, 0.8397, 0.5781], ["N", 0.4998, 0.3319, 0.5779], ["N", 0.6687, 0.6715, 0.5779], ["N", 0.8356, 0.0036, 0.5774], ["N", 0.6681, 0.1661, 0.5778], ["N", 0.837, 0.5021, 0.5773], ["N", 0.0026, 0.8349, 0.5774], ["N", 0.0046, 0.3359, 0.5775], ["Ga", 0.167, 0.6676, 0.537], ["Ga", 0.3338, 1.0, 0.5373], ["Ga", 0.1671, 0.1663, 0.5371], ["Ga", 0.3345, 0.5013, 0.5366], ["Ga", 0.4999, 0.8347, 0.5371], ["Ga", 0.4992, 0.3326, 0.5367], ["Ga", 0.6668, 0.6677, 0.5367], ["Ga", 0.8337, 0.0005, 0.5366], ["Ga", 0.6663, 0.1655, 0.5367], ["Ga", 0.8344, 0.5004, 0.5365], ["Ga", 0.0008, 0.8337, 0.5365], ["Ga", 0.0005, 0.3337, 0.5366], ["N", 0.0, 0.5, 0.523], ["N", 0.1667, 0.8333, 0.523], ["N", 0.0, 0.0, 0.523], ["N", 0.1667, 0.3333, 0.523], ["N", 0.3333, 0.6667, 0.523], ["N", 0.3333, 0.1667, 0.523], ["N", 0.5, 0.5, 0.523], ["N", 0.6667, 0.8333, 0.523], ["N", 0.5, 0.0, 0.523], ["N", 0.6667, 0.3333, 0.523], ["N", 0.8333, 0.6667, 0.523], ["N", 0.8333, 0.1667, 0.523], ["Ga", 0.0, 0.5, 0.4818], ["Ga", 0.1667, 0.8333, 0.4818], ["Ga", 0.0, 0.0, 0.4818], ["Ga", 0.1667, 0.3333, 0.4818], ["Ga", 0.3333, 0.6667, 0.4818], ["Ga", 0.3333, 0.1667, 0.4818], ["Ga", 0.5, 0.5, 0.4818], ["Ga", 0.6667, 0.8333, 0.4818], ["Ga", 0.5, 0.0, 0.4818], ["Ga", 0.6667, 0.3333, 0.4818], ["Ga", 0.8333, 0.6667, 0.4818], ["Ga", 0.8333, 0.1667, 0.4818], ["N", 0.1667, 0.6667, 0.4683], ["N", 0.3333, 1.0, 0.4683], ["N", 0.1667, 0.1667, 0.4683], ["N", 0.3333, 0.5, 0.4683], ["N", 0.5, 0.8333, 0.4683], ["N", 0.5, 0.3333, 0.4683], ["N", 0.6667, 0.6667, 0.4683], ["N", 0.8333, 1.0, 0.4683], ["N", 0.6667, 0.1667, 0.4683], ["N", 0.8333, 0.5, 0.4683], ["N", 0.0, 0.8333, 0.4683], ["N", 1.0, 0.3333, 0.4683], ["Ga", 0.1667, 0.6667, 0.427], ["Ga", 0.3333, 1.0, 0.427], ["Ga", 0.1667, 0.1667, 0.427], ["Ga", 0.3333, 0.5, 0.427], ["Ga", 0.5, 0.8333, 0.427], ["Ga", 0.5, 0.3333, 0.427], ["Ga", 0.6667, 0.6667, 0.427], ["Ga", 0.8333, 1.0, 0.427], ["Ga", 0.6667, 0.1667, 0.427], ["Ga", 0.8333, 0.5, 0.427], ["Ga", 0.0, 0.8333, 0.427], ["Ga", 1.0, 0.3333, 0.427], ["N", 0.0, 0.5, 0.4135], ["N", 0.1667, 0.8333, 0.4135], ["N", 0.0, 0.0, 0.4135], ["N", 0.1667, 0.3333, 0.4135], ["N", 0.3333, 0.6667, 0.4135], ["N", 0.3333, 0.1667, 0.4135], ["N", 0.5, 0.5, 0.4135], ["N", 0.6667, 0.8333, 0.4135], ["N", 0.5, 0.0, 0.4135], ["N", 0.6667, 0.3333, 0.4135], ["N", 0.8333, 0.6667, 0.4135], ["N", 0.8333, 0.1667, 0.4135], ["Ga", 0.0, 0.5, 0.3723], ["Ga", 0.1667, 0.8333, 0.3723], ["Ga", 0.0, 0.0, 0.3723], ["Ga", 0.1667, 0.3333, 0.3723], ["Ga", 0.3333, 0.6667, 0.3723], ["Ga", 0.3333, 0.1667, 0.3723], ["Ga", 0.5, 0.5, 0.3723], ["Ga", 0.6667, 0.8333, 0.3723], ["Ga", 0.5, 0.0, 0.3723], ["Ga", 0.6667, 0.3333, 0.3723], ["Ga", 0.8333, 0.6667, 0.3723], ["Ga", 0.8333, 0.1667, 0.3723], ["N", 0.1667, 0.6667, 0.3588], ["N", 0.3333, 1.0, 0.3588], ["N", 0.1667, 0.1667, 0.3588], ["N", 0.3333, 0.5, 0.3588], ["N", 0.5, 0.8333, 0.3588], ["N", 0.5, 0.3333, 0.3588], ["N", 0.6667, 0.6667, 0.3588], ["N", 0.8333, 1.0, 0.3588], ["N", 0.6667, 0.1667, 0.3588], ["N", 0.8333, 0.5, 0.3588], ["N", 0.0, 0.8333, 0.3588], ["N", 1.0, 0.3333, 0.3588], ["H", 0.3333, 1.0, 0.3373], ["H", 0.1667, 0.1667, 0.3373], ["H", 0.3333, 0.5, 0.3373], ["H", 0.5, 0.8333, 0.3373], ["H", 0.6667, 0.6667, 0.3373], ["H", 0.6667, 0.1667, 0.3373], ["H", 0.8333, 0.5, 0.3373], ["H", 0.0, 0.8333, 0.3373], ["H", 1.0, 0.3333, 0.3373], ["Ga", 0.997, 0.5034, 0.9993], ["Ga", 0.1643, 0.8306, 0.0059], ["Ga", 0.9983, 0.0044, 0.9997], ["Ga", 0.1668, 0.334, 0.0004], ["Ga", 0.332, 0.6614, 0.9983], ["Ga", 0.3316, 0.1664, 0.9998], ["Ga", 0.4973, 0.4999, 0.9985], ["Ga", 0.6666, 0.8289, 0.9998], ["Ga", 0.4995, 0.9962, 0.9995], ["Ga", 0.6663, 0.3305, 0.0007], ["Ga", 0.8275, 0.6619, 0.0012], ["Ga", 0.8275, 0.1613, 0.9976], ["N", 0.168, 0.6657, 0.0135], ["N", 0.3328, 0.9991, 0.0129], ["N", 0.1667, 0.1668, 0.0142], ["N", 0.3328, 0.4987, 0.0139], ["N", 0.4975, 0.8288, 0.0126], ["N", 0.4987, 0.3326, 0.0123], ["N", 0.6624, 0.6621, 0.0145], ["N", 0.831, 0.9988, 0.0134], ["N", 0.6636, 0.1628, 0.0135], ["N", 0.8305, 0.4979, 0.0149], ["N", 0.9976, 0.8338, 0.0125], ["N", 0.9958, 0.3324, 0.0113], ["Ga", 0.1673, 0.6647, 0.0551], ["Ga", 0.3352, 0.0017, 0.055], ["Ga", 0.1669, 0.1671, 0.0548], ["Ga", 0.3339, 0.5, 0.0545], ["Ga", 0.4997, 0.8322, 0.0539], ["Ga", 0.5003, 0.3344, 0.054], ["Ga", 0.6652, 0.6657, 0.0548], ["Ga", 0.8326, 0.0001, 0.0543], ["Ga", 0.667, 0.1663, 0.0544], ["Ga", 0.8328, 0.4995, 0.0551], ["Ga", 0.998, 0.8337, 0.055], ["Ga", 0.9988, 0.3326, 0.0536], ["N", 0.0, 0.5, 0.0682], ["N", 0.1667, 0.8333, 0.0682], ["N", 0.0, 0.0, 0.0682], ["N", 0.1667, 0.3333, 0.0682], ["N", 0.3333, 0.6667, 0.0682], ["N", 0.3333, 0.1667, 0.0682], ["N", 0.5, 0.5, 0.0682], ["N", 0.6667, 0.8333, 0.0682], ["N", 0.5, 0.0, 0.0682], ["N", 0.6667, 0.3333, 0.0682], ["N", 0.8333, 0.6667, 0.0682], ["N", 0.8333, 0.1667, 0.0682], ["Ga", 0.0, 0.5, 0.1095], ["Ga", 0.1667, 0.8333, 0.1095], ["Ga", 0.0, 0.0, 0.1095], ["Ga", 0.1667, 0.3333, 0.1095], ["Ga", 0.3333, 0.6667, 0.1095], ["Ga", 0.3333, 0.1667, 0.1095], ["Ga", 0.5, 0.5, 0.1095], ["Ga", 0.6667, 0.8333, 0.1095], ["Ga", 0.5, 0.0, 0.1095], ["Ga", 0.6667, 0.3333, 0.1095], ["Ga", 0.8333, 0.6667, 0.1095], ["Ga", 0.8333, 0.1667, 0.1095], ["N", 0.1667, 0.6667, 0.1229], ["N", 0.3333, 1.0, 0.1229], ["N", 0.1667, 0.1667, 0.1229], ["N", 0.3333, 0.5, 0.1229], ["N", 0.5, 0.8333, 0.1229], ["N", 0.5, 0.3333, 0.1229], ["N", 0.6667, 0.6667, 0.1229], ["N", 0.8333, 1.0, 0.1229], ["N", 0.6667, 0.1667, 0.1229], ["N", 0.8333, 0.5, 0.1229], ["N", 0.0, 0.8333, 0.1229], ["N", 1.0, 0.3333, 0.1229], ["Ga", 0.1667, 0.6667, 0.1642], ["Ga", 0.3333, 1.0, 0.1642], ["Ga", 0.1667, 0.1667, 0.1642], ["Ga", 0.3333, 0.5, 0.1642], ["Ga", 0.5, 0.8333, 0.1642], ["Ga", 0.5, 0.3333, 0.1642], ["Ga", 0.6667, 0.6667, 0.1642], ["Ga", 0.8333, 1.0, 0.1642], ["Ga", 0.6667, 0.1667, 0.1642], ["Ga", 0.8333, 0.5, 0.1642], ["Ga", 0.0, 0.8333, 0.1642], ["Ga", 1.0, 0.3333, 0.1642], ["N", 0.0, 0.5, 0.1777], ["N", 0.1667, 0.8333, 0.1777], ["N", 0.0, 0.0, 0.1777], ["N", 0.1667, 0.3333, 0.1777], ["N", 0.3333, 0.6667, 0.1777], ["N", 0.3333, 0.1667, 0.1777], ["N", 0.5, 0.5, 0.1777], ["N", 0.6667, 0.8333, 0.1777], ["N", 0.5, 0.0, 0.1777], ["N", 0.6667, 0.3333, 0.1777], ["N", 0.8333, 0.6667, 0.1777], ["N", 0.8333, 0.1667, 0.1777], ["Ga", 0.0, 0.5, 0.2189], ["Ga", 0.1667, 0.8333, 0.2189], ["Ga", 0.0, 0.0, 0.2189], ["Ga", 0.1667, 0.3333, 0.2189], ["Ga", 0.3333, 0.6667, 0.2189], ["Ga", 0.3333, 0.1667, 0.2189], ["Ga", 0.5, 0.5, 0.2189], ["Ga", 0.6667, 0.8333, 0.2189], ["Ga", 0.5, 0.0, 0.2189], ["Ga", 0.6667, 0.3333, 0.2189], ["Ga", 0.8333, 0.6667, 0.2189], ["Ga", 0.8333, 0.1667, 0.2189], ["N", 0.1667, 0.6667, 0.2324], ["N", 0.3333, 1.0, 0.2324], ["N", 0.1667, 0.1667, 0.2324], ["N", 0.3333, 0.5, 0.2324], ["N", 0.5, 0.8333, 0.2324], ["N", 0.5, 0.3333, 0.2324], ["N", 0.6667, 0.6667, 0.2324], ["N", 0.8333, 1.0, 0.2324], ["N", 0.6667, 0.1667, 0.2324], ["N", 0.8333, 0.5, 0.2324], ["N", 0.0, 0.8333, 0.2324], ["N", 1.0, 0.3333, 0.2324], ["H", 0.3333, 1.0, 0.2539], ["H", 0.1667, 0.1667, 0.2539], ["H", 0.3333, 0.5, 0.2539], ["H", 0.5, 0.8333, 0.2539], ["H", 0.6667, 0.6667, 0.2539], ["H", 0.6667, 0.1667, 0.2539], ["H", 0.8333, 0.5, 0.2539], ["H", 0.0, 0.8333, 0.2539], ["H", 1.0, 0.3333, 0.2539], ["Sc", 0.445, 0.7295, 0.8841], ["Ta", 0.1785, 0.7069, 0.7476], ["O", 0.0201, 0.0447, 0.962], ["Ta", 0.3108, 0.015, 0.6608], ["O", 0.9601, 0.6307, 0.6765], ["O", 0.3077, 0.6202, 0.9606], ["O", 0.3251, 0.8516, 0.6728], ["O", 0.0211, 0.7384, 0.7471], ["O", 0.1991, 0.3555, 0.6286], ["O", 0.127, 0.0457, 0.9083], ["O", 0.866, 0.3467, 0.789], ["O", 0.8965, 0.3301, 0.6812], ["O", 0.5931, 0.1571, 0.7757], ["O", 0.9158, 0.8486, 0.7812], ["O", 0.3253, 0.3549, 0.6883], ["O", 0.5025, 0.6895, 0.6741], ["Sc", 0.1816, 0.4233, 0.8636], ["O", 0.8505, 0.1874, 0.6302], ["O", 0.4621, 0.0572, 0.8341], ["O", 0.5892, 0.88, 0.9134], ["Sc", 0.8195, 0.2797, 0.8822], ["O", 0.9718, 0.3245, 0.8554], ["O", 0.3097, 0.8968, 0.7465], ["Ta", 0.1493, 0.0775, 0.8687], ["Ta", 0.8197, 0.4812, 0.9411], ["O", 0.5907, 0.8362, 0.7204], ["O", 0.8333, 0.6618, 0.6289], ["O", 0.3841, 0.8916, 0.8764], ["O", 0.2138, 0.1101, 0.7402], ["O", 0.7932, 0.1286, 0.9596], ["Ta", 0.9357, 0.264, 0.8129], ["O", 0.6852, 0.0339, 0.675], ["Ta", 0.8412, 0.6814, 0.7617], ["O", 0.155, 0.8338, 0.6325], ["O", 0.0713, 0.5559, 0.7202], ["Sc", 0.9737, 0.8202, 0.654], ["O", 0.6742, 0.8026, 0.9623], ["O", 0.4704, 0.5461, 0.7266], ["O", 0.791, 0.5167, 0.7314], ["O", 0.6431, 0.5611, 0.686], ["O", 0.5401, 0.2997, 0.7418], ["Sc", 0.1428, 0.1544, 0.7021], ["O", 0.7075, 0.7121, 0.7418], ["O", 0.1441, 0.4241, 0.8176], ["O", 0.7909, 0.8095, 0.9106], ["O", 0.4087, 0.1324, 0.6925], ["Ta", 0.286, 0.6114, 0.8116], ["O", 0.9855, 0.5553, 0.9634], ["Sc", 0.2598, 0.4853, 0.713], ["O", 0.596, 0.8737, 0.7767], ["Ta", 0.652, 0.7293, 0.6986], ["O", 0.5005, 0.6141, 0.9127], ["O", 0.1845, 0.2462, 0.8555], ["O", 0.6297, 0.8358, 0.8617], ["O", 0.4094, 0.6006, 0.7866], ["Ta", 0.7801, 0.9316, 0.8848], ["O", 0.14, 0.9812, 0.6774], ["O", 0.6892, 0.3314, 0.9621], ["Ta", 0.2827, 0.8596, 0.8424], ["Ta", 0.519, 0.7199, 0.7531], ["Ta", 0.8835, 0.4776, 0.7013], ["O", 0.798, 0.6404, 0.9632], ["O", 0.5008, 0.0286, 0.6339], ["Ta", 0.5017, 0.1311, 0.8713], ["O", 0.3595, 0.1653, 0.8778], ["O", 0.947, 0.9872, 0.8644], ["O", 0.3442, 0.6815, 0.6306], ["O", 0.8099, 0.2974, 0.7327], ["O", 0.032, 0.5027, 0.6297], ["O", 0.2557, 0.5562, 0.9013], ["O", 0.9418, 0.0403, 0.7279], ["O", 0.7121, 0.5351, 0.9179], ["O", 0.3318, 0.6671, 0.7386], ["Sc", 0.362, 0.5002, 0.6518], ["O", 0.691, 0.3663, 0.6827], ["Sc", 0.9032, 0.1883, 0.7129], ["O", 0.3171, 0.1564, 0.9607], ["O", 0.6645, 0.2868, 0.8617], ["Sc", 0.6855, 0.4948, 0.6485], ["Sc", 0.1725, 0.6645, 0.6536], ["O", 0.7559, 0.5149, 0.7831], ["Ta", 0.7177, 0.3391, 0.7617], ["O", 0.6598, 0.8739, 0.6288], ["Sc", 0.582, 0.0117, 0.8027], ["Sc", 0.6981, 0.209, 0.6572], ["Ta", 0.6407, 0.0399, 0.9345], ["Sc", 0.5095, 0.393, 0.7079], ["O", 0.2509, 0.3222, 0.9142], ["O", 0.7608, 0.1151, 0.8246], ["O", 0.168, 0.6713, 0.8423], ["Ta", 0.3234, 0.5017, 0.9338], ["O", 0.9966, 0.1616, 0.6759], ["O", 0.1054, 0.3051, 0.7235], ["O", 0.8837, 0.4129, 0.9127], ["O", 0.3853, 0.8264, 0.8129], ["O", 0.6814, 0.3351, 0.628], ["O", 0.4915, 0.5125, 0.9591], ["Sc", 0.8332, 0.0084, 0.6519], ["Ta", 0.6677, 0.6655, 0.9366], ["O", 0.967, 0.9658, 0.6292], ["O", 0.171, 0.9487, 0.8446], ["Sc", 0.0368, 0.3388, 0.651], ["O", 0.3271, 0.138, 0.6318], ["O", 0.199, 0.5109, 0.6738], ["Ta", 0.178, 0.1647, 0.941], ["O", 0.5948, 0.1386, 0.9076], ["O", 0.499, 0.9853, 0.9608], ["O", 0.8165, 0.8422, 0.6782], ["O", 0.5171, 0.4945, 0.6299], ["O", 0.1921, 0.335, 0.9619], ["Sc", 0.0265, 0.0441, 0.7633], ["O", 0.1654, 0.6371, 0.7834], ["Sc", 0.3829, 0.0947, 0.7362], ["O", 0.8139, 0.1057, 0.8998], ["O", 0.3597, 0.5998, 0.8486], ["O", 0.9941, 0.1661, 0.7906], ["Sc", 0.5096, 0.8664, 0.6553]]}, "definitions": "The barrier for holes is the channel's valence edge less the insulator's, and that for electrons is the insulator's conduction edge less the channel's. By our own rule, the glass's valence edge passes over one filled level for every 20 anions, which in oxides usually puts it 0.2 to 0.7 eV under the highest, and with nitrogen can put it further. Its conduction edge passes over up to as many empty levels that are spread over fewer than ten atoms.", "run_times": ["r²SCAN and HSE06 on the channel's crystal (4 atoms): 11 s on 16 vCPUs (Intel Xeon).", "melt, quench and vibrations of the glass with PET-MAD, 6 runs (102 atoms): 1,487 to 1,581 s each on 4 vCPUs (AMD EPYC).", "r²SCAN relaxation of the glass in the DFT code, 6 runs (102 atoms): 207 to 460 s each on 16 vCPUs (AMD EPYC).", "levels of the glass in the DFT code, once with HSE06 and twice with dielectric-dependent PBE0, 6 runs (102 atoms): 228 to 411 s each on 16 vCPUs (AMD EPYC).", "melt and quench of the insulator on the channel with PET-MAD, 10 runs (285 atoms): 631 to 4,311 s each on 16 vCPUs (AMD EPYC, Intel Xeon).", "r²SCAN relaxation of the stack in the DFT code, 10 runs (375 atoms): 412 to 736 s each on 16 vCPUs (AMD EPYC, Intel Xeon)."]}